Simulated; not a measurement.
{"formula": "Ca4SiBi", "space_group": "C2/c", "property": "magnetic ground state among collinear orders", "method": {"name": "r²SCAN", "program": "dft", "known_error": "On metals with no moment on V to Ni or in an f shell in our tests, it told rightly whether a magnet has a net moment or is an antiferromagnet in 4 of 7, gave moments to 7 of 18 that have no magnetic order, and made weak magnets' moments several times too large. Its competing phases and elements may have used any of our builds. Put on one zero, their energies agreed within 0.13 meV per atom in nine of ten, but about one magnetic run in fifty ended in another state."}, "notes": ["The moments are spins alone, and a site's is that within a sphere whose radius is about 0.4 of its atom's shortest bond.", "The values with spin–orbit coupling rest on a further run, with no atom moved and the spins started along c. All the others leave it out."], "caution": "Some of these results are doubtful; see the notes after them.", "values": {"magnetic_order": "ferromagnetic", "kind_of_order_is_decided_in_this_method": true, "net_moment_μB_per_formula_unit": 0.35, "magnetisation_T": 0.021, "site_moments_μB": {"Bi": 0.03}, "spin_polarisation_at_fermi_level_percent": -58, "with_spin_orbit": {"net_spin_moment_μB_per_formula_unit": 0.39}, "without_it_on_the_same_k_points": {"net_spin_moment_μB_per_formula_unit": 0.4}, "list_of_orders": [{"order": "parallel spins", "energy_meV_per_magnetic_atom": 0}, {"order": "no moments", "energy_meV_per_magnetic_atom": 15.0}]}, "structure": {"cell": {"a": 9.57, "b": 13.833, "c": 6.751, "beta": 120.89}, "sites": [["Ca", "8f", 0.1141, 0.1731, 0.0916], ["Ca", "8f", 0.2109, 0.4352, 0.2946], ["Si", "4e", 0, 0.9986, 0.25], ["Bi", "4e", 0, 0.6353, 0.25]], "relaxed_in": "r²SCAN", "starting_structure": "a calculated one from the Alexandria database"}, "ground_state": {"method": "r²SCAN", "program": "dft", "energy_above_hull_meV_per_atom": 93}, "notes_on_the_results": {"notes": ["By their coarse meshes of k-points, the list's energies can be several meV off.", "The polarisation is averaged over about 0.1 eV, and is negative since it favours the minority spin.", "DFT often gives a metal weak moments that the real one lacks, so this one's may not be real.", "This is the lowest state found from eight collinear starts. The list's distances and energies, per magnetic atom, are from rougher runs with fewer k-points, on the structure relaxed from parallel spins. With the two compared states relaxed and with the full k-points, the best other state lies 12.3 meV per magnetic atom higher. Most of the moment lies outside the spheres of the atoms that count as magnetic, so these energies aren't couplings between those atoms' spins. The atoms that count as magnetic here are half of the Ca and all of the Bi."]}}